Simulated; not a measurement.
{"formula": "Ac2Zr2O7", "space_group": "Fd-3m", "property": "relaxed structure and formation energy", "method": {"name": "r²SCAN", "program": "dft", "known_error": "On oxides and halides in our tests, it missed measured formation enthalpies by 0.07 eV per atom and volumes by 1% on average."}, "notes": ["A learned potential took the relaxation's first steps, and DFT finished it. No distortion of lower symmetry was looked for, except any that an order of spins or orbitals brings, so the crystal may be unstable against one.", "The values with spin–orbit coupling rest on a further run, with no atom moved. All the others leave it out.", "The hull is built from a list of measured and predicted phases of these elements, in the same method. Most of those were relaxed by a learned potential and then loosely by DFT, which in a few left the potential's cell as it was.", "In our tests the cohesive energies of 22 transition metals missed by 0.4 eV per atom on average, and a compound carries its elements' errors in proportion.", "A label such as O1 counts that element's sites, in the structure's order.", "The formation energy is relative to fcc Ac, ω-Zr (lower in r²SCAN than its usual form) and O₂ molecules.", "Our list of phases has no other structure of this formula, so none was compared.", "Actinium has no stable isotope, so this crystal is radioactive.", "The gap in r²SCAN is typically 20 to 30% too narrow, by our tests.", "With spin–orbit coupling a gap in r²SCAN is usually too narrow, so it needn't be nearer the real one than the gap without."], "structure": {"origin_choice": 2, "cell": {"a": 11.01}, "sites": [["Ac", "16c", 0, 0, 0], ["Zr", "16d", 0.5, 0.5, 0.5], ["O", "8a", 0.125, 0.125, 0.125], ["O", "48f", 0.4228, 0.125, 0.125]], "relaxed_in": "r²SCAN", "before_relaxation": {"source": "a calculated one from the Alexandria database", "space_group": "Fd-3m", "origin_choice": 2, "cell": {"a": 11.087}, "sites": [["Ac", "16c", 0, 0, 0], ["Zr", "16d", 0.5, 0.5, 0.5], ["O", "8a", 0.125, 0.125, 0.125], ["O", "48f", 0.4215, 0.125, 0.125]]}}, "values": {"formation_energy_eV_per_atom": -3.772, "energy_above_hull_meV_per_atom": 0, "cohesive_energy_eV_per_atom": 7.25, "band_gap_eV": 4.75, "gap_is_direct": true, "least_direct_gap_eV": 4.75, "density_g_per_cm3": 7.45, "volume_Å3_per_atom": 15.16, "magnetic_order": "none", "formation_energy_with_spin_orbit_eV_per_atom": -3.77, "band_gap_with_spin_orbit_eV": 4.63, "least_direct_gap_with_spin_orbit_eV": 4.63, "dimensions_of_bonding": 3, "is_polar": false, "nearest_neighbours_Å": {"Zr–O": 2.12, "Ac–O": 2.38}, "neighbours": {"Ac": "8 O (2 at 2.38 and 6 at 2.72 Å, the nearest two 180° apart)", "Zr": "6 O at 2.12 Å [ZrO₆ octahedron, angles 84 to 96°]", "O1": "4 Ac at 2.38 Å", "O2": "2 Zr at 2.12 Å (133° apart) and 2 Ac at 2.72 Å"}, "shortest_distances_of_other_pairs_Å": {"Ac–Ac": 3.89, "Ac–Zr": 3.89, "Zr–Zr": 3.89}, "lowest_mixture_of_other_formulas": [{"formula": "Ac4Zr3O12", "space_group": "P-1", "share_of_atoms": 0.864, "formation_energy_eV_per_atom": -3.689, "structure_is_by_analogy": true}, {"formula": "ZrO2", "space_group": "P2_1/c", "share_of_atoms": 0.136, "formation_energy_eV_per_atom": -3.742, "structure_is_from": "the Materials Project"}], "energy_above_that_mixture_meV_per_atom": -75}, "notes_on_the_results": {"notes": ["Through its 8 O, Ac shares edges with 6 Ac and 6 Zr. Through its 6 O, Zr shares edges with 6 Ac, and corners with 6 Zr (Zr–O–Zr 133°).", "The relaxed crystal is itself among the listed phases, one built by analogy with a form of La₂Zr₂O₇.", "No moments survive from a start with parallel spins.", "The band gap is direct, at Γ."]}, "run_times": {"relaxation_and_ground_state": ["The learned potential PET-MAD, first guess at the structure, which DFT may not use (22 atoms): 10 s on 4 vCPUs (AMD EPYC).", "r²SCAN single point, 3 runs (22 atoms): from 11 s (16 k-points) to 43 s (3×3×3 k-mesh, spin-polarised) on 4 vCPUs (Intel Xeon), summing to 71 s.", "r²SCAN relaxation (22 atoms, 3×3×3 k-mesh, 5 steps): 55 s on 4 vCPUs (Intel Xeon).", "r²SCAN single point with band energies, 2 runs (22 atoms, 3×3×3 k-mesh): 20 s (bands at 5 k-points) and 32 s (bands at 20 k-points) on 4 vCPUs (Intel Xeon).", "r²SCAN+SOC single point with band energies, 2 runs (22 atoms, 16 k-points): 70 s (with a search for the band edges over many further k-points) and 73 s (bands at 7 k-points) on 16 vCPUs.", "Together these used 51 vCPU-minutes."]}}